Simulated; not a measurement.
{"material": "amorphous Al₃₈Ge₃₇Ti₂₅ oxide", "family": "optical oxide films and glasses", "design": {"base": "Ge", "second": "Ti", "second_percent": 25, "third": "Al", "third_percent": 38, "fourth": null, "fourth_percent": 0}, "nominal_atomic_percent": {"Al": 13.52, "Ge": 13.17, "O": 64.41, "Ti": 8.9}, "method": "One cell of this glass, which learned potentials quenched from the melt and DFT then relaxed. One cell's values scatter about the glass's. Springs kept the hot anions from pairing. So fast a quench leaves more disorder than a real glass has, and the composition may really crystallise or unmix. VASP then calculated the cells in r²SCAN+rVV10 at one k-point, without spin. A cell counts as relaxed if no force is over 0.15 eV/Å. A learned potential proposes how the ions follow a strain or a field, and directions in which it slides are pinned. That can leave one cell's modulus a fifth too high. The moduli are Voigt's averages, an upper bound. Neighbours are counted within 1.32 times the cation's usual distance to its three nearest anions, and their means are over the cations. The mean bond length averages each kind of bond's median. The formation energy is from the elements' crystals and molecules, whose runs had their own cutoff and k-meshes, with no correction. The electrons' responses are plain r²SCAN's. The spectrum is of independent electrons on a finer mesh, with the empty bands raised by HSE06's shift. Tauc's line is fitted where α is 30,000 to 200,000 per cm, and no gap is given where it ends well below the cells' lowest transitions. The index is at 633 nm, from ε∞ in a finite field, with that spectrum's dispersion.", "check_against_measurements": {"summary": "Against measurements on dense films and bulk glasses of oxides and oxynitrides, this method's mean error, and its root-mean-square error in a change, were: density 1% low and 5% (45 cases); Young's modulus 18% low and 21% (29 cases); index 1% high and 3% (34 cases); dielectric constant κ 3% low and 37% (76 cases); Tauc gap 13% low and 23% (31 cases, and 1 with no value). Over amorphous materials of all sorts, they were 1% high and 2% for 50 bond lengths, and 1% high and 13% for 53 coordination numbers. No formation energy or thermal conductivity was compared.", "properties": {"density": {"bar": "met", "least_change_taken_as_resolved": "12%"}, "Young's modulus": {"bar": "missed, with an error in a change of 21% (23% among films), against a bar of 11% and 64% for predicting no change", "least_change_taken_as_resolved": "26%"}, "refractive index": {"bar": "missed, with an error in a change of 4.1% among films, against a bar of 3.5% and 19% for predicting no change", "least_change_taken_as_resolved": "7%"}, "dielectric constant κ": {"bar": "missed, with an error in a change of 37% (45% among films), against a bar of 15% and 90% for predicting no change", "least_change_taken_as_resolved": "57%"}, "Tauc gap": {"bar": "missed, with an error in a change of 23%, against a bar of 9% and 39% for predicting no change", "least_change_taken_as_resolved": "26%"}, "mean bond length": {"bar": "missed, with an error in a change of 2.7% among films, against a bar of 2% and 22% for predicting no change", "least_change_taken_as_resolved": "4%"}, "mean coordination number": {"bar": "missed, with an error in a change of 13% (15% among films), against a bar of 10% and 69% for predicting no change", "least_change_taken_as_resolved": "17%"}}}, "atoms_in_the_cell": {"Al": 12, "Ge": 13, "O": 62, "Ti": 9}, "density_g_per_cm3": 4.164, "youngs_modulus_gpa": 123.824, "mean_coordination": 4.912, "mean_bond_length_angstrom": 1.845, "formation_energy_ev_per_atom": -2.629, "bulk_modulus_gpa": 104.11, "shear_modulus_gpa": 47.56, "failures": [], "structure_from_the_learned_potential": {"cubic_cell_side_angstrom": 10.257, "positions_angstrom": {"Al": [[7.28, 3.584, 2.793], [5.395, 3.395, 9.137], [7.903, 2.086, 8.489], [0.742, 0.306, 3.658], [6.419, 9.68, 9.954], [10.015, 5.539, 2.548], [1.402, 4.418, 4.992], [3.403, 2.462, 6.702], [7.684, 1.656, 0.913], [6.668, 9.292, 2.65], [2.657, 3.407, 9.732], [6.408, 6.712, 6.016]], "Ge": [[0.281, 2.894, 7.216], [7.529, 9.354, 7.3], [3.541, 9.458, 3.485], [9.625, 4.898, 9.483], [8.416, 1.287, 5.271], [0.342, 9.859, 7.168], [4.151, 3.917, 3.613], [0.449, 8.048, 1.48], [3.37, 9.457, 7.197], [6.261, 3.445, 5.889], [5.774, 6.114, 2.805], [0.25, 2.919, 1.833], [1.687, 5.772, 7.877]], "O": [[5.886, 4.323, 3.769], [9.134, 7.018, 1.596], [8.081, 5.676, 9.549], [10.043, 4.233, 5.954], [8.122, 9.098, 3.589], [3.216, 10.169, 1.839], [0.213, 6.248, 8.705], [7.013, 0.279, 8.508], [4.216, 2.809, 0.319], [8.885, 1.853, 6.881], [0.428, 8.866, 3.074], [8.168, 7.15, 5.507], [8.478, 4.791, 3.498], [1.401, 4.011, 8.327], [1.274, 2.595, 0.326], [4.956, 0.198, 0.235], [3.742, 0.805, 6.838], [4.563, 3.17, 5.503], [1.807, 2.938, 6.009], [9.184, 9.101, 7.856], [6.864, 5.214, 1.666], [3.578, 2.466, 2.926], [2.142, 0.157, 9.677], [6.421, 2.868, 7.536], [10.213, 9.526, 5.462], [3.71, 8.516, 5.759], [4.274, 8.904, 8.587], [3.771, 3.192, 8.265], [9.232, 3.521, 8.446], [9.956, 4.546, 0.944], [0.799, 1.221, 7.821], [10.133, 6.411, 4.231], [8.672, 2.654, 2.021], [7.31, 2.568, 4.71], [7.387, 10.216, 5.767], [3.332, 7.695, 3.427], [10.058, 9.33, 0.454], [5.418, 5.217, 9.162], [0.734, 4.003, 3.204], [5.238, 10.007, 3.367], [6.46, 7.998, 7.225], [7.111, 5.006, 6.042], [3.003, 4.961, 4.396], [0.561, 1.128, 2.034], [2.563, 4.997, 0.247], [7.288, 10.164, 1.194], [4.244, 5.363, 2.286], [6.259, 2.202, 2.087], [2.353, 0.171, 4.319], [9.816, 1.466, 4.326], [4.751, 6.261, 6.65], [1.718, 8.883, 7.477], [6.699, 7.955, 9.776], [4.285, 7.377, 0.345], [6.859, 2.6, 9.869], [3.038, 6.584, 8.494], [6.378, 7.629, 2.095], [9.033, 1.382, 9.883], [5.549, 6.789, 4.437], [1.203, 6.462, 2.082], [1.838, 5.945, 6.135], [2.017, 8.052, 0.608]], "Ti": [[7.529, 6.729, 0.616], [3.357, 9.305, 0.108], [4.58, 1.555, 1.599], [8.823, 5.392, 5.157], [2.933, 6.374, 1.235], [0.475, 0.698, 0.079], [4.826, 6.838, 8.785], [9.373, 8.228, 4.421], [3.635, 6.783, 5.246]]}}, "structure_relaxed_by_dft": {"cubic_cell_side_angstrom": 10.238, "positions_angstrom": {"Al": [[7.272, 3.556, 2.812], [5.384, 3.391, 9.097], [7.878, 2.078, 8.461], [0.765, 0.323, 3.611], [6.42, 9.664, 9.948], [9.994, 5.534, 2.541], [1.381, 4.406, 4.979], [3.389, 2.465, 6.68], [7.667, 1.664, 0.904], [6.668, 9.295, 2.662], [2.649, 3.411, 9.697], [6.372, 6.691, 5.992]], "Ge": [[0.256, 2.885, 7.205], [7.511, 9.303, 7.3], [3.552, 9.439, 3.543], [9.625, 4.894, 9.45], [8.4, 1.238, 5.242], [0.344, 9.811, 7.192], [4.138, 3.894, 3.605], [0.45, 8.045, 1.464], [3.391, 9.437, 7.177], [6.251, 3.428, 5.844], [5.767, 6.095, 2.794], [0.249, 2.915, 1.816], [1.697, 5.793, 7.877]], "O": [[5.88, 4.302, 3.772], [9.111, 7.014, 1.607], [8.077, 5.684, 9.523], [10.009, 4.247, 5.945], [8.127, 9.174, 3.599], [3.22, 10.121, 1.871], [0.219, 6.279, 8.699], [7.003, 0.268, 8.497], [4.202, 2.792, 0.285], [8.874, 1.834, 6.852], [0.449, 8.859, 3.066], [8.112, 7.16, 5.441], [8.457, 4.808, 3.477], [1.363, 4.028, 8.333], [1.274, 2.59, 0.301], [4.96, 0.18, 0.265], [3.746, 0.821, 6.875], [4.544, 3.129, 5.459], [1.778, 2.922, 6.013], [9.165, 9.026, 7.868], [6.853, 5.192, 1.651], [3.536, 2.456, 2.895], [2.178, 0.172, 9.683], [6.401, 2.848, 7.498], [10.171, 9.485, 5.489], [3.755, 8.544, 5.706], [4.289, 8.887, 8.577], [3.754, 3.237, 8.221], [9.188, 3.52, 8.417], [9.943, 4.537, 0.94], [0.772, 1.199, 7.869], [10.124, 6.411, 4.229], [8.653, 2.646, 2.021], [7.311, 2.544, 4.67], [7.33, 10.189, 5.785], [3.301, 7.667, 3.435], [10.049, 9.331, 0.427], [5.441, 5.212, 9.133], [0.723, 3.997, 3.205], [5.249, 9.983, 3.414], [6.449, 7.929, 7.243], [7.091, 5.001, 6.024], [2.991, 4.94, 4.403], [0.575, 1.127, 2.005], [2.559, 4.982, 0.253], [7.29, 10.153, 1.198], [4.237, 5.33, 2.28], [6.227, 2.205, 2.076], [2.343, 0.184, 4.346], [9.815, 1.444, 4.314], [4.71, 6.256, 6.626], [1.74, 8.838, 7.463], [6.67, 7.942, 9.769], [4.291, 7.369, 0.37], [6.831, 2.593, 9.839], [3.061, 6.572, 8.513], [6.388, 7.624, 2.119], [9.003, 1.393, 9.852], [5.507, 6.754, 4.425], [1.207, 6.453, 2.079], [1.83, 5.958, 6.128], [2.01, 8.024, 0.571]], "Ti": [[7.508, 6.709, 0.614], [3.368, 9.267, 0.124], [4.55, 1.548, 1.583], [8.802, 5.412, 5.14], [2.928, 6.361, 1.238], [0.488, 0.716, 0.024], [4.859, 6.837, 8.764], [9.366, 8.236, 4.398], [3.597, 6.769, 5.219]]}}, "run_times": ["melt and quench on the learned potential PET-MAD-S 1.6 (with VASP's single points, to correct its pressure), 6 runs (96 to 104 atoms): 6,625 to 7,726 s each on 4 vCPUs (AMD EPYC).", "r²SCAN+rVV10 relaxation in VASP, 6 runs (96 to 104 atoms): 1,055 to 2,399 s each on 16 vCPUs (AMD EPYC, Intel Xeon).", "r²SCAN response to a field in VASP, 4 runs (101 to 104 atoms): 1,467 to 2,743 s each on 16 vCPUs (AMD EPYC, Intel Xeon).", "r²SCAN+rVV10 force constants in VASP, 4 runs (101 to 104 atoms): 936 to 1,376 s each on 16 vCPUs (AMD EPYC, Intel Xeon).", "r²SCAN+rVV10 elastic constants in VASP, 6 runs (96 to 104 atoms): 1,632 to 2,707 s each on 16 vCPUs (AMD EPYC, Intel Xeon).", "HSE06 levels in VASP, 4 runs (101 to 104 atoms): 251 to 418 s each on 16 vCPUs (AMD EPYC, Intel Xeon).", "r²SCAN optical spectrum in VASP, 4 runs (101 to 104 atoms): 808 to 1,142 s each on 16 vCPUs (AMD EPYC, Intel Xeon)."]}